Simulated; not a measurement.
{"formula": "Sn4SeS3", "space_group": "Pm", "property": "Bader charges", "method": {"name": "r²SCAN+rVV10, with Bader's analysis of the density", "program": "our DFT code", "known_error": "In our tests on over 100 crystals, our DFT code's and VASP's mean charges of an element differed by 0.01 e in the median, and by about 0.3 e at most, in perchlorates, where our DFT code's match a calculation with all the electrons."}, "notes": ["Sites are numbered by element in the order of the structure's list, and are given only where an element's atoms differ by 0.05 e or more.", "A Bader charge is not an oxidation state: in a salt it's usually smaller, and in an alloy it also counts how the atoms share the space.", "Our own script averages the atoms' charges, and gives any maximum of the density on a bond between two like atoms of a non-metal or metalloid to those atoms.", "The values leave out spin–orbit coupling."], "caution": "The crystal's structure or ground state is in some doubt; see the notes after the results.", "values": {"mean_charges_e": {"Sn": 0.98, "Se": -0.88, "S": -1.01}, "charges_of_unlike_sites_e": {"Sn1": 0.97, "Sn2": 1.01, "Sn3": 0.93, "Sn4": 1.01}, "mean_basin_volumes_Å3": {"Sn": 23.1, "Se": 29.1, "S": 26.8}}, "structure": {"cell": {"a": 4.498, "b": 3.996, "c": 11.243, "beta": 90.02}, "sites": [["Sn", "1a", 0, 0, 0], ["Sn", "1a", 0.2268, 0, 0.5114], ["Sn", "1b", 0.4645, 0.5, 0.2675], ["Sn", "1b", 0.7296, 0.5, 0.7713], ["Se", "1a", 0.8785, 0, 0.2418], ["S", "1a", 0.3499, 0, 0.7413], ["S", "1b", 0.3758, 0.5, 0.0357], ["S", "1b", 0.8476, 0.5, 0.543]], "relaxed_in": "r²SCAN+rVV10", "starting_structure": "a calculated one from the Open Quantum Materials Database"}, "ground_state": {"method": "r²SCAN+rVV10", "program": "our DFT code", "energy_above_hull_meV_per_atom": 4, "magnetic_order": "none"}, "notes_on_the_results": {"notes": ["The remaining notes are on the crystal's structure and ground state.", "At its size, the gap in r²SCAN+rVV10 is typically 20 to 40% too narrow, by our tests, and can be under half the real one."]}, "run_times": {"this_property": ["Our DFT code, r²SCAN+rVV10 single point with Bader charges (8 atoms, 196 k-points): 37 s on 4 vCPUs (AMD EPYC)."]}}